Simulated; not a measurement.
{"formula": "AgGaSeS", "space_group": "I2_12_12_1", "property": "dielectric response", "method": {"name": "r²SCAN perturbation theory, at 0 K", "program": "dft", "known_error": "In our tests against measurements, in r²SCAN, electronic permittivities over 5, in transition metals' compounds, were typically 16% too high (12 crystals), and static ones under 20 in those compounds were 13% off (10, mostly measured at room temperature)."}, "notes": ["In our tests on crystals that have gaps under 1.5 eV and no Pb or Bi, the electronic permittivity was up to 40% off.", "The indices and the reflectance, at normal incidence, hold well below the gap and above the vibrations, and the polarisability is by Clausius and Mossotti's relation. A single permittivity is a mean over directions, and the single index and the reflectance follow from the mean electronic permittivity. The principal indices are listed lowest first, and the birefringence is their spread.", "Tensors have x along a and y in the plane of a and b, and a Born tensor is that of the atom at its site's listed position, with a row for each direction of the field.", "The listed frequencies are harmonic, at Γ and transverse, with each degenerate set given once. Stability away from Γ wasn't calculated.", "The static permittivity is for a cell that keeps its shape, so it leaves out any part from a piezoelectric strain.", "The remaining notes are on the crystal's structure and ground state.", "r²SCAN puts Cu's and Ag's filled d levels too high, so such a compound's gap is typically 0.6 to 1.1 eV too narrow, and can close."], "caution": "Some of these results are doubtful; see the notes after them.", "structure": {"cell": {"a": 5.77, "b": 5.988, "c": 10.69}, "sites": [["Ag", "4c", 0, 0.25, 0.1057], ["Ga", "4c", 0, 0.25, 0.6228], ["Se", "4a", 0.2737, 0, 0.25], ["S", "4b", 0.25, 0.5466, 0]], "relaxed_in": "r²SCAN", "starting_structure": "a calculated one from the Open Quantum Materials Database"}, "values": {"static_permittivity": 10.1, "electronic_permittivity": 6.93, "ionic_permittivity": 3.12, "refractive_index": 2.63, "principal_refractive_indices": [2.609, 2.629, 2.662], "birefringence": 0.053, "reflectance_below_the_gap": 0.202, "electronic_polarisability_Å3_per_formula_unit": 14.6, "static_permittivity_tensor": [[9.85, 0, 0], [0, 10.5, 0], [0, 0, 9.86]], "electronic_permittivity_tensor": [[6.91, 0, 0], [0, 7.09, 0], [0, 0, 6.81]], "born_charges_e": [{"site": "Ag", "mean": 1.13, "tensor": [[1.22, 0.04, 0], [-0.11, 1.17, 0], [0, 0, 0.99]]}, {"site": "Ga", "mean": 2.75, "tensor": [[2.67, 0.26, 0], [-0.3, 2.72, 0], [0, 0, 2.86]]}, {"site": "Se", "mean": -1.8, "tensor": [[-1.55, 0, 0], [0, -2.05, -0.69], [0, -0.61, -1.81]]}, {"site": "S", "mean": -2.08, "tensor": [[-2.34, 0, -0.86], [0, -1.85, 0], [-0.77, 0, -2.05]]}], "infrared_active_frequencies_cm-1": [15, 39, 58, 87, 87, 131, 152, 152, 156, 212, 214, 233, 248, 248, 314, 339, 343], "permittivity_that_each_adds": [0.3, 0.0, 0.0, 0.15, 0.02, 0.13, 0.18, 0.34, 0.01, 0.17, 0.39, 0.05, 0.21, 0.41, 0.22, 0.32, 0.25], "other_optical_frequencies_cm-1": [55, 160, 214, 306], "highest_polar_longitudinal_frequency_cm-1": 365}, "ground_state": {"method": "r²SCAN", "program": "dft", "energy_above_hull_meV_per_atom": 4, "magnetic_order": "none"}, "notes_on_the_results": {"notes": ["Of the 3.12 that the ions add to the mean permittivity, 0.41 comes from the vibration at 248 cm⁻¹ (kinetic energy 52% Se and 48% Ga), 0.39 from that at 214 cm⁻¹ (70% S, 15% Se and 14% Ga) and 0.34 from that at 152 cm⁻¹ (81% Se and 12% Ag). The lowest vibration that adds 0.1 or more is at 15 cm⁻¹ (75% Ag and 15% Se), and adds 0.30. The polar vibrations' mean frequency, weighted by what each adds and taken over inverse squares, is 47 cm⁻¹.", "The lowest optical vibration's kinetic energy is 75% Ag and 15% Se, and the highest one's 89% S and 11% Ga.", "The lowest frequency is too near zero to tell whether the crystal would distort, since for such a vibration a real one under 20 cm⁻¹ can't be told from an imaginary one."]}, "run_times": {"this_property": ["r²SCAN DFPT Γ-point phonons, permittivity and Born charges with their ground state (8 atoms, 128 k-points, 480-point k-mesh for the field's response in a reduced basis): 12 min on 16 vCPUs (Intel Xeon)."]}}